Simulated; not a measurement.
{"formula": "Cu4Zn5Si", "space_group": "C2/m", "property": "optical response and colour of a metal", "method": {"name": "r²SCAN", "program": "dft", "known_error": "In our tests on 21 metals, its reflectance near 633 nm missed the measured one by 4 percentage points in the median, but by 19 to 28 in copper, TiN and AuAl₂, and in an earlier test by 38 in VN."}, "notes": ["The spectrum is that of independent particles, without local fields or spin–orbit coupling. The free electrons' damping isn't calculated, but taken as 0.1 eV. The transitions between bands are smeared by 0.1 eV, and their lifetimes, which would smooth peaks and dips, are left out.", "A reflectance is a flat surface's at normal incidence, and the colour is that of its mirror reflection in daylight. They and ε are means over polarisations. The film is free-standing and has that mean ε, and the sunlight is AM1.5G. The sphere is far smaller than the wavelength, and a value for a range is a mean over photon energy.", "r²SCAN puts the filled d bands of Cu too high, so any transitions from them begin too low, in a true metal by some tenths of an eV.", "The lowest plasmon is taken as the first energy at which ε₁ rises through zero with an ε₂ under 2, or under 5 if that zero is sharp. The strongest peak of energy loss can lie far higher. Over 8 eV ε₁ often grazes zero, so the plasmon can be many eV wide, and another zero could have counted. Its energy hasn't been tested against measurement."], "structure": {"cell": {"a": 12.826, "b": 3.865, "c": 6.147, "beta": 117.63}, "sites": [["Cu", "4i", 0.1718, 0, 0.4297], ["Cu", "4i", 0.4844, 0, 0.7131], ["Zn", "2a", 0, 0, 0], ["Zn", "4i", 0.3176, 0, 0.2624], ["Zn", "4i", 0.3349, 0, 0.87], ["Si", "2c", 0, 0, 0.5]], "relaxed_in": "r²SCAN", "starting_structure": "a calculated one from the Alexandria database"}, "values": {"unscreened_plasma_energy_of_free_electrons_eV": 6.61, "least_unscreened_plasma_energy_over_polarisations_eV": 6.08, "polarisation_of_plasmon_and_onset": "in the direction in which the crystal conducts best", "lowest_plasmon_eV": 14.46, "interband_onset_eV": null, "reflectance_percent": {"450 nm": 64, "550 nm": 68, "633 nm": 70, "650 nm": 71}, "permittivity_at_633_nm": {"ε1": -14, "ε2": 19}, "interband_ε2": {"0.5 eV": 96, "0.75 eV": 76, "1 eV": 47, "1.25 eV": 31, "1.5 eV": 24, "2 eV": 18, "3 eV": 12, "5 eV": 5.7}, "plasmonic_quality_−ε1/ε2_at_633_nm": 0.76, "colour_CIELAB": {"L*": 86, "a*": 1, "b*": 3, "C*": 3}, "sunlight_absorbed_by_an_opaque_piece_percent": 25, "daylight_through_a_10_nm_film_percent": 22, "width_of_hyperbolic_range_eV": 0.0, "absorption_of_a_small_sphere_in_water_um2_per_um3": {"400 to 700 nm": 15, "700 to 1350 nm": 2.8}, "mean_interband_ε2_from_800_to_2500_nm": 52}, "ground_state": {"method": "r²SCAN", "program": "dft", "energy_above_hull_meV_per_atom": 89, "magnetic_order": "none"}, "notes_on_the_results": {"notes": ["The free electrons' plasma energy is 6.61 eV (7.3 along b, 6.4 at 7° from c and 6.1 nearly perpendicular to the bc plane). The plasmon is given for light polarised in the direction in which the crystal conducts best. With the transitions between bands, the lowest plasmon lies at 14.46 eV, where that polarisation's ε₁ rises through zero and ε₂, with the free electrons' part, is 0.89.", "For light polarised in the direction in which the crystal conducts best, the ε₂ of the transitions between bands is already over 1 at 0.3 eV, the lowest energy that is looked at, so no onset is given. A clear window, in which it stays under 1 just above the plasmon, is looked for only where the plasmon lies under 5 eV.", "At 633 nm, depending on the polarisation, the reflectance runs from 66 to 75%, a contrast of 10 points by the unrounded values.", "The absorption of a small sphere of it in water has no strong, clear peak between 0.5 and 5 eV, but rises to 93 μm² per μm³ by 5 eV. The sphere's plasmon needs ε₁ near −3.5 and a small ε₂."]}, "run_times": {"this_property": ["r²SCAN single point with independent-particle optics (10 atoms, 480 k-points, 240-point k-mesh for the optics, 115 bands, k·p interpolation between the k-points): 71 s on 16 vCPUs (Intel Xeon)."]}}